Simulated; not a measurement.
{"formula": "K2(H6TeO6)(SeO4)", "space_group": "C2/c", "property": "surface energy and band edges", "of": {"face": "(1 1 -1)", "termination": "KO (out of KO2), with O (out of OSe) at 0.75 Å, Se (out of OSe) at 1.18 Å, O at 1.32 Å, H at 1.76 Å, O (out of KO2) at 1.88 Å and 2 H at 2.19 Å beneath it as cut"}, "method": {"name": "r²SCAN on a slab, with HSE06 for the band edges that are marked so", "program": "dft", "known_error": "In our tests on ten faces, ionisation energies were on average 0.4 eV off in HSE06 and 0.8 in r²SCAN, and up to 1.1 and 1.7 too low (MgO), and seven faces' affinities 0.3 and 0.4 eV off on average, and up to 0.9 and 1.2; the surface energy is untested."}, "notes": ["The band edges are the crystal's own, and leave out the face's states in the gap.", "The cut isn't flat, but goes round some atoms.", "The cut breaks 13.2 K–O (2.80 to 3.19 Å) bonds per nm², besides 6.6 H···O (1.65 to 1.81 Å) hydrogen bonds, for the two new faces together.", "The slab is bare and stoichiometric. A learned potential (PET-OMat) chose its cut and starting positions, from which r²SCAN relaxed it, with its middle held. A reconstruction may have been missed.", "The values leave out spin–orbit coupling.", "The remaining notes are on the crystal's structure and ground state.", "The gap in r²SCAN is typically 20 to 30% too narrow, by our tests."], "caution": "Some of these results are doubtful; see the notes after them.", "structure": {"cell": {"a": 11.575, "b": 6.424, "c": 13.758, "beta": 106}, "sites": [["K", "8f", 0.1512, 0.196, 0.6395], ["H", "8f", 0.0952, 0.4823, 0.4326], ["H", "8f", 0.1059, 0.0152, 0.8926], ["H", "8f", 0.1616, 0.3007, 0.1399], ["Te", "4c", 0.25, 0.25, 0], ["Se", "4e", 0, 0.2876, 0.25], ["O", "8f", 0.034, 0.4342, 0.1629], ["O", "8f", 0.0982, 0.1114, 0.9473], ["O", "8f", 0.1175, 0.1405, 0.3], ["O", "8f", 0.1713, 0.4834, 0.4873], ["O", "8f", 0.2325, 0.2207, 0.1352]], "relaxed_in": "r²SCAN", "starting_structure": "a measured one from the Crystallography Open Database", "slab": {"atoms": 120, "thickness_A": 16.2, "surface_cell": {"a": 6.62, "b": 13.76, "gamma": 90.8}}}, "values": {"surface_energy_J_per_m2": 0.32, "ionisation_energy_eV": 7.34, "electron_affinity_eV": 2.87, "ionisation_energy_hse06_eV": 8.25, "electron_affinity_hse06_eV": 2.54, "gap_at_face_eV": 3.67, "filled_surface_states_above_valence_top_eV": 0.8, "tensile_surface_stress_averaged_over_directions_N_per_m": 0.3, "outer_atoms_move_out_from_slab_middle_A": {"O": -0.09, "K": -0.26}}, "ground_state": {"method": "r²SCAN", "program": "dft", "energy_above_hull_meV_per_atom": 0, "magnetic_order": "none"}, "notes_on_the_results": {"notes": ["Relaxing moves H atoms by up to 1.7 Å, so the values are of a face that has rearranged, and may no longer end as it was cut."]}, "run_times": {"this_property": ["The learned potential PET-OMat, first guess at the structure, which DFT may not use (40 atoms): 14 s on 4 vCPUs (Intel Xeon).", "The learned potential PET-OMat, screening and relaxations of candidate slabs, 4 runs: from 3.5 min (at most 128 atoms, 1 face) to 19 min (at most 128 atoms, 12 faces) on 16 vCPUs, summing to 37 min.", "r²SCAN relaxation in a fixed cell, 6 runs (6 k-points, cell with vacuum): from 63 s (120 atoms, 7 steps) to 6.2 min (200 atoms, 9 steps) on 16 vCPUs (Intel Xeon), summing to 17 min.", "r²SCAN single point, 12 runs: from 15 s (40 atoms, 40 k-points) to 2.9 min (200 atoms, 8 k-points, cell with vacuum) on 16 vCPUs (Intel Xeon), summing to 12 min.", "r²SCAN single point with band energies, 3 runs (8 k-points, cell with vacuum): from 1.9 min (120 atoms, bands at 17 k-points) to 7.1 min (200 atoms, bands at 14 k-points) on 16 vCPUs (Intel Xeon), summing to 14 min.", "r²SCAN single point with band energies, 2 runs (40 atoms, 15 k-points, bands at 1 k-point): 26 to 27 s each on 4 vCPUs (Intel Xeon).", "HSE06 single point with band energies (40 atoms, 15 k-points, bands at 1 k-point): 30 s on 16 vCPUs (Intel Xeon).", "HSE06 single point, 3 runs (2 k-points, cell with vacuum): from 82 s (80 atoms) to 2.6 min (120 atoms) on 16 vCPUs (Intel Xeon), summing to 6.0 min.", "Together these used 23 vCPU-hours.", "These runs were for 3 cuts of its faces together."]}}